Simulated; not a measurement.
{"formula": "BiBO3", "space_group": "P2_1/c", "property": "point defect", "of": {"defect": "Pb on Bi's site"}, "method": {"name": "DD-RSH-CAM supercell at one k-point, with the atoms held where r²SCAN left them after a search in PBEsol, and corrected for its size", "program": "VASP 6.6.1, with our DFT code for the band gap and the permittivities, and pydefect 0.10.1 for the correction", "known_error": "Four deep acceptors' levels were 0.4 to 1.2 eV deeper than measured."}, "notes": ["Charges from +1 to −1 were calculated, in a supercell of 80 atoms whose images lie 10.1 Å apart. There, at one mean-value k-point, away from Γ, VASP relaxed nine defect structures with PBEsol, and then, with r²SCAN, the best at each charge that the defect held. A relaxation stops, often at its first step in the second functional, once it is predicted to gain under 4 meV more in the first or 8 meV in the second, and that gain is counted. One that runs out of steps may have up to 50 meV left. The size correction (after Kumagai and Oba) uses a static permittivity of 12 to 24 by axis.", "VASP then ran DD-RSH-CAM on four of the defect's structures and on the perfect cell, with the atoms held. Those are the states that were stable in r²SCAN or might become so, and the hybrid hasn't tested any other charge. The valence-band top is the perfect cell's highest level, moved by r²SCAN's step from its k-point to the true top, and the gap of 5.4 eV is DD-RSH-CAM's by our DFT code. These values leave out spin–orbit coupling, which narrows the ground state's gap by 0.46 eV. DD-RSH-CAM's share of exact exchange falls from 100% at short range to 24% at long range, which is the inverse of the crystal's electronic permittivity, and is half way between at 0.4 Å.", "Spin–orbit coupling is left out, and could move a level in the 6p shell of Pb by half an eV or more, though hardly one in its 6s shell.", "Only the nearest neighbours are listed, so longer bonds may be left out.", "In our tests on nine oxides of Zn, Cd or main-group metals, DD-RSH-CAM's gap was always wider than the measured one, by 0.7 eV on average. So this gap may be too wide, and levels may lie nearer one edge or both than is given.", "The remaining notes are on the crystal's structure and ground state.", "With spin–orbit coupling a gap in r²SCAN is usually too narrow, so it needn't be nearer the real one than the gap without."], "structure": {"cell": {"a": 6.616, "b": 5.052, "c": 8.321, "beta": 109.25}, "sites": [["Bi", "4e", 0.2414, 0.2395, 0.1237], ["B", "4e", 0.2895, 0.7472, 0.8878], ["O", "4e", 0.1651, 0.6229, 0.4663], ["O", "4e", 0.2614, 0.0223, 0.363], ["O", "4e", 0.4296, 0.615, 0.3281]], "relaxed_in": "r²SCAN", "starting_structure": "a measured one from the Crystallography Open Database"}, "values": {"host_band_gap_eV": 5.38, "stable_charges": [1, -1], "transition_levels": [{"charges": "+1/-1", "above_valence_band_eV": 1.43, "below_conduction_band_eV": 3.95}]}, "ground_state": {"method": "r²SCAN", "program": "our DFT code", "energy_above_hull_meV_per_atom": 0, "magnetic_order": "none"}, "notes_on_the_results": {"notes": ["As the Fermi level rises through the gap, the defect's charge goes from +1 to −1. (+1/−1) lies 1.43 eV above the valence-band top and 3.95 eV below the conduction-band bottom. It takes more than one electron at once (negative U), and there the charge 0 lies 0.22 eV higher.", "Counting from the valence-band top, the study from r²SCAN's energies, in HSE06's gap of 4.4 eV, has (+1/0) at 0.76 eV; (0/−1) at 0.85 eV. That puts (+1/0) 3.67 eV and (0/−1) 3.58 eV below HSE06's conduction-band bottom. That study's energy at a charge of 0 isn't plain r²SCAN's, whose self-interaction tends to spread a carrier. The trapped hole's energy is taken from its orbital, as calculated in the same structure without that carrier.", "At a charge of −1, it has 6 O at 2.36 to 2.67 Å, where Bi had 6 O at 2.17 to 2.61 Å. At a charge of +1, it has 6 O at 2.16 to 2.40 Å, where Bi had 6 O at 2.17 to 2.61 Å.", "With self-interaction taken out, the study in r²SCAN traps a hole 0.85 eV from the valence-band top, at a charge of 0. Methods can differ by half an eV or more on such a carrier, even on one structure.", "The remaining notes are on the crystal's structure and ground state.", "Without spin–orbit coupling, a wide gap in r²SCAN of an oxide of Bi is typically within about 10% of the measured edge of absorption."]}, "run_times": {"this_property": ["Our DFT code, r²SCAN DFPT permittivity and Born charges with their ground state (20 atoms, 36 k-points, further k-points of its own for the field's response): 17 s on 16 vCPUs (AMD EPYC).", "Our DFT code, RPA@r²SCAN dielectric matrix at one q-point with its ground state (20 atoms, 2 k-points, 1,095 empty bands, 150 eV screening cutoff): 17 s on 16 vCPUs (AMD EPYC).", "Our DFT code, DD-RSH-CAM single point (20 atoms, 24 k-points): 59 s on 16 vCPUs (AMD EPYC).", "Our DFT code, DD-RSH-CAM's screened stand-in single point with band energies (20 atoms, 24 k-points, bands at 3 k-points): 43 s on 16 vCPUs (AMD EPYC).", "Our DFT code, r²SCAN single point, 2 runs (20 atoms): 7 s (36 k-points) and 19 s (150 k-points) on 4 vCPUs.", "Our DFT code, HSE06 single point with band energies (20 atoms, 24 k-points, bands at 3 k-points): 1.8 min on 16 vCPUs (Intel Xeon).", "Our DFT code, r²SCAN single point with band energies (20 atoms, 72 k-points, bands at 4 k-points): 21 s on 4 vCPUs (AMD EPYC).", "Our DFT code, r²SCAN DFPT Γ-point phonons, permittivity and Born charges with their ground state (20 atoms, 36 k-points, further k-points of its own for the field's response): 41 s on 16 vCPUs (AMD EPYC).", "pydefect, finite-size charge corrections, 17 runs: 1 to 5 s each on 4 vCPUs (AMD EPYC), summing to 47 s.", "Its runs, timed or not, include those on the perfect crystal, and the semilocal search for the defect's structures."]}}